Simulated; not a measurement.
{"formula": "CrNi3Cu", "space_group": "C2/c", "property": "magnetic ground state among collinear orders", "method": {"name": "r²SCAN", "program": "dft", "known_error": "On metals of V to Ni other than oxides and halides in our tests, it told rightly whether a magnet has a net moment or is an antiferromagnet in 82 of 96, made strong magnets' net moments 14% too large on average, and gave moments to 13 of 22 that have no magnetic order. Its competing phases and elements may have used any of our builds. Put on one zero, their energies agreed within 0.13 meV per atom in nine of ten, but about one magnetic run in fifty ended in another state."}, "notes": ["The moments are spins alone, and a site's is that within a sphere whose radius is about 0.4 of its atom's shortest bond.", "A label such as Ni1 counts that element's sites, in the structure's order.", "r²SCAN puts the magnetic metals Cr, Fe and Co too low in energy beside many of their compounds, so one that has been made can seem unstable, most of all where that element is among its competing phases.", "Plain r²SCAN's moments in the antiferromagnetic metals that we tested were about right where the measured ones are large, but 1 to 2 μB too high where those are about 2 μB or less. Plain r²SCAN also gives moments, small or large, to many metals that have no magnetic order."], "caution": "Some of these results are doubtful; see the notes after them.", "structure": {"cell": {"a": 4.342, "b": 12.522, "c": 4.329, "beta": 109.1}, "sites": [["Cr", "4e", 0, 0.1478, 0.25], ["Ni", "4e", 0, 0.5494, 0.25], ["Ni", "4e", 0, 0.7497, 0.25], ["Ni", "4e", 0, 0.9499, 0.25], ["Cu", "4e", 0, 0.3524, 0.25]], "relaxed_in": "r²SCAN", "starting_structure": "a calculated one from the Alexandria database"}, "values": {"magnetic_order": "antiferromagnetic", "kind_of_order_is_decided_in_this_method": true, "net_moment_μB_per_formula_unit": 0.0, "site_moments_μB": {"Cr": [2.61, -2.61], "Ni1": [0.41, -0.41, 0.24, -0.24], "Ni2": [0.18, -0.18, 0.1, -0.1], "Ni3": [0.25, -0.25, 0.12, -0.12]}, "list_of_orders": [{"order": "the ground state's order (spins opposed in all of the Cr–Cr pairs at 3.59 Å, 3/4 at 4.29 Å and half at 4.33 Å)", "energy_meV_per_magnetic_atom": -147}, {"order": "spins opposed in half of the Cr–Cr pairs at 3.59 Å, 3/4 at 4.29 Å and half at 4.33 Å", "energy_meV_per_magnetic_atom": -142}, {"order": "spins opposed in all of the Cr–Cr pairs at 3.59 Å, all at 4.29 Å and none at 4.33 Å", "energy_meV_per_magnetic_atom": -140}, {"order": "spins opposed in none of the Cr–Cr pairs at 3.59 Å, half at 4.29 Å and all at 4.33 Å", "energy_meV_per_magnetic_atom": -136}, {"order": "parallel spins on Cr with Ni3 opposed", "energy_meV_per_magnetic_atom": 0}]}, "ground_state": {"method": "r²SCAN", "program": "dft", "energy_above_hull_meV_per_atom": 67}, "notes_on_the_results": {"notes": ["By their coarse meshes of k-points, the list's energies can be several meV off.", "Spins are opposed in all of the Cr–Cr pairs at 3.59 Å and in 3/4 at 4.29 Å.", "This is the lowest state found from 14 collinear starts. The list's distances and energies, per Cr, are from rougher runs with fewer k-points, on the structure relaxed from parallel spins. With the two compared states relaxed and with the full k-points, this state lies 149 meV per Cr below the state whose large Cr spins are parallel. The list leaves out further states, from −134 up.", "By our own fit to the orders' energies, the couplings compete. So a non-collinear order, which this search leaves out, is likely to be lower."]}}